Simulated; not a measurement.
{"material": "amorphous SiO₂/largely crystalline HfO₂ with an oxide layer of 75% Ta and 25% Al", "family": "dipole layers between amorphous silica and largely crystalline hafnia", "design": {"dopant": "Al", "codopant": "Ta", "share": 75}, "added_cations_1e14_per_cm2": {"Al": 1.81, "Ta": 5.44}, "method": "Learned potentials made this structure. NEP89 quenched the two films, and PET-MAD relaxed them, and then, with every mass set to 25 u, melted the middle of the stack at 5000 K, held it at 3200 K for 4.5 ps, cooled it to 1400 K in 9 ps and then to 100 K, and relaxed it. r²SCAN at 500 eV (PAW, Γ point, dipole correction) then relaxed it for up to 12 steps, towards 0.12 eV/Å. Atoms tagged 0 stayed where the potentials put them, and those tagged 2 moved as one body. The undoped stacks' and crystalline oxides' values were calculated beforehand in the DFT code, with the same PAW files. A threshold shift is the vacuum step of a blank, which is the same stack with a layer of HfO₂, less this stack's.", "check_against_measurements": "This method missed its check: for six elements, differences between mean shifts were 0.32 V off, where 0.25 was allowed and predicting no change gives 0.44. That supports a large change's direction, and not its size. The other quantities are unchecked. Measured with Al alone, in other stacks: +40 mV for each 10¹⁴/cm² (Suarez-Segovia et al., IEEE Electron Device Letters), and +0.12 V for 0.56 nm of its oxide (Zheng et al., IEEE Transactions on Electron Devices, 2022).", "limits": "There is no silicon channel, gate metal or fixed charge, and the layer was put at the interface by hand. The potentials have no explicit long-range electrostatics. PET-MAD's energies favour large dipoles more than r²SCAN's do, so it probably exaggerates differences between layers. The slab's free faces can set its gap. The melt's height is fixed by an assumed volume for each oxide, which the added thickness mostly repeats.", "note": "This is one small glass. Its step scatters from glass to glass by 0.6 to 1.2 V, depending on the layer, so only the mean of many is a prediction. A state's shares are as the DFT code divides it among the atoms, and another division would give other shares.", "zero_of_the_shifts": "The blank only adds HfO₂ to HfO₂, which should shift nothing, yet its vacuum step lies 0.26 ± 0.05 V from that of the stack with no layer, for an unknown cause. So the zero of these shifts is unsure by about that much, and those from the blank were mostly more negative than the measured ones.", "threshold_shift_of_all_cells_V": {"mean": 0.017, "standard_error": 0.079, "cells": 126, "mean_from_the_stack_with_no_layer": 0.278}, "r2SCAN": {"vacuum_step_hafnia_less_silica_eV": -1.326, "slab_gap_eV": 4.123, "highest_filled_state_shares": {"O": 0.95, "Si": 0.0, "Hf": 0.05, "Al": 0.0, "Ta": 0.0}, "lowest_empty_state_shares": {"O": 0.36, "Si": 0.01, "Hf": 0.1, "Al": 0.0, "Ta": 0.53}, "threshold_shift_V": -0.376, "largest_force_left_eV_per_angstrom": 0.093, "dopants": {"Al": {"effective_coordination_number": 4.48, "oxygen_bond_angstrom": 1.814, "share_of_its_oxygens_on_Si": 0.2, "share_of_its_oxygens_on_Hf": 0.5}, "Ta": {"effective_coordination_number": 4.83, "oxygen_bond_angstrom": 1.918, "share_of_its_oxygens_on_Si": 0.28, "share_of_its_oxygens_on_Hf": 0.48}}, "Si_O_Si_bridges": 44, "oxygens_on_one_Si": 8, "O_O_bonds": 0}, "structure_from_the_learned_potentials": {"cell_angstrom": [10.5, 10.5, 29.0], "elements": "O O O O O Si Si Si Si O Si Si O O O O O O O O Si Si O O Si Si O O O O Si O O Si Si O O Si O O Si Si Si Si O Si O O O O O O Si Si O O O Si O O O O O Si O O O O O Si O O Hf O Hf Hf Hf Hf O O O O O O O O O O O Hf O O O O O O O O O O O O O O Hf Hf Hf O O O O O Hf Hf Hf O O O O O Hf Hf Hf Hf Hf Hf O Hf O Hf Hf O O O O O Hf Hf O O Hf O O O O Al Ta Ta O O Ta O O O O O O Ta O O O O O O Ta Ta O O Al O", "tags": "01101001111001001110010101100011110000111111101110000111000000000011100122111121112121122122212112121221121221212121121212212222112211112122211211111111111111111111111111", "positions_angstrom": [[1.5, 6.109, 8.467], [10.132, 2.906, 12.127], [10.358, 0.241, 12.761], [9.453, 1.032, 5.14], [0.178, 5.531, 11.879], [4.208, 8.184, 6.146], [9.647, 2.476, 5.935], [9.757, 6.836, 11.603], [10.287, 9.324, 13.555], [3.799, 9.571, 10.426], [7.879, 4.153, 9.398], [3.072, 6.487, 8.334], [7.533, 4.379, 7.837], [9.835, 7.121, 9.989], [8.498, 3.562, 5.522], [2.8, 2.696, 7.46], [2.546, 1.638, 9.896], [1.568, 3.772, 10.72], [5.734, 6.716, 12.124], [9.347, 2.106, 7.498], [7.524, 4.675, 6.25], [0.047, 4.101, 11.12], [7.769, 8.031, 7.579], [4.115, 3.509, 11.345], [6.704, 9.218, 7.609], [0.422, 7.295, 8.795], [8.29, 6.389, 12.045], [3.265, 4.152, 5.375], [8.193, 6.123, 5.866], [9.105, 8.671, 5.339], [2.696, 2.695, 11.155], [3.325, 10.346, 14.318], [8.855, 0.619, 9.683], [7.597, 1.28, 10.56], [9.963, 10.041, 5.652], [0.976, 9.902, 5.132], [5.645, 8.907, 6.424], [2.952, 1.328, 8.324], [6.17, 0.5, 10.612], [2.522, 2.046, 12.67], [6.869, 5.74, 11.62], [2.812, 8.283, 10.388], [9.487, 1.616, 12.849], [4.99, 3.836, 12.702], [10.233, 8.102, 12.494], [2.338, 2.895, 5.903], [8.075, 1.346, 12.105], [3.525, 6.922, 9.844], [7.024, 5.353, 10.061], [3.351, 7.867, 7.499], [0.69, 3.065, 5.771], [9.98, 10.101, 7.274], [4.397, 5.188, 6.014], [5.07, 10.25, 9.687], [5.881, 9.056, 8.98], [2.902, 5.348, 17.4], [5.934, 4.643, 5.81], [2.359, 10.478, 5.748], [3.961, 5.355, 7.582], [3.424, 9.337, 5.326], [2.252, 0.192, 7.38], [2.692, 1.472, 5.153], [4.458, 0.77, 8.588], [8.807, 7.499, 6.472], [10.143, 7.243, 7.336], [4.354, 6.725, 5.399], [1.435, 8.456, 9.478], [9.458, 4.203, 9.894], [7.316, 2.712, 9.872], [9.003, 0.622, 8.056], [7.481, 0.161, 7.626], [2.485, 8.139, 11.992], [3.807, 4.973, 23.439], [4.957, 3.222, 23.864], [7.586, 8.391, 19.722], [4.92, 2.967, 17.396], [10.335, 7.041, 18.685], [1.986, 10.302, 16.331], [10.207, 3.232, 23.868], [1.374, 10.264, 20.274], [9.3, 4.527, 15.664], [1.255, 3.212, 20.121], [2.515, 3.23, 23.814], [9.682, 1.591, 19.52], [5.278, 4.973, 22.05], [6.465, 3.601, 16.168], [3.913, 10.244, 19.395], [5.276, 8.475, 22.047], [10.204, 10.231, 23.862], [5.222, 10.127, 17.427], [7.762, 10.229, 23.813], [7.804, 8.479, 21.856], [5.278, 1.476, 22.045], [4.802, 6.24, 15.931], [2.512, 10.226, 23.81], [8.321, 10.391, 18.111], [8.57, 3.683, 18.838], [2.556, 1.482, 21.855], [6.716, 9.77, 16.111], [2.554, 8.48, 21.85], [10.382, 10.276, 16.633], [4.954, 10.225, 23.86], [4.952, 6.723, 23.862], [3.674, 6.848, 19.33], [5.109, 6.588, 17.908], [1.142, 10.231, 22.337], [2.735, 1.371, 19.724], [7.805, 4.977, 21.858], [10.203, 6.728, 23.864], [9.595, 8.789, 19.613], [7.76, 6.732, 23.813], [1.626, 1.662, 15.266], [6.396, 3.226, 22.338], [7.622, 1.535, 19.608], [1.146, 3.232, 22.339], [6.022, 1.468, 18.172], [0.518, 5.06, 18.568], [7.807, 1.481, 21.857], [6.836, 10.243, 20.257], [7.764, 3.229, 23.814], [2.349, 4.994, 19.427], [3.805, 8.474, 23.436], [9.055, 8.478, 23.441], [7.278, 4.965, 19.623], [6.392, 6.725, 22.338], [9.058, 4.978, 23.442], [2.511, 6.73, 23.806], [3.81, 1.475, 23.438], [1.326, 6.815, 20.184], [10.406, 10.402, 18.711], [6.393, 10.227, 22.338], [0.026, 8.48, 22.051], [3.48, 3.053, 18.907], [6.566, 3.132, 20.297], [1.277, 8.591, 18.195], [6.511, 4.28, 12.356], [9.059, 1.48, 23.442], [2.671, 8.567, 19.672], [0.028, 1.484, 22.051], [2.556, 4.975, 21.853], [1.141, 6.729, 22.334], [1.428, 4.372, 15.002], [4.109, 1.126, 16.388], [0.026, 4.979, 22.049], [0.125, 2.753, 17.264], [10.296, 3.306, 18.932], [3.109, 5.24, 15.532], [0.134, 3.102, 15.501], [4.976, 2.45, 13.571], [3.548, 9.111, 16.889], [8.559, 9.435, 16.372], [4.695, 8.122, 14.021], [6.369, 6.772, 20.225], [5.416, 4.696, 18.54], [1.139, 9.196, 14.514], [8.758, 6.469, 19.672], [2.425, 6.856, 14.672], [3.414, 1.739, 14.411], [4.349, 5.036, 13.687], [6.022, 8.396, 18.272], [9.076, 7.813, 17.096], [1.752, 0.843, 18.048], [8.994, 9.298, 14.513], [7.208, 5.988, 17.567], [2.925, 8.429, 13.781], [7.541, 5.075, 15.968], [7.034, 6.141, 14.569], [3.733, 3.398, 15.686], [5.457, 6.548, 13.872], [9.433, 2.033, 14.425]]}, "structure_after_r2SCAN": {"cell_angstrom": [10.5, 10.5, 29.0], "elements": "O O O O O Si Si Si Si O Si Si O O O O O O O O Si Si O O Si Si O O O O Si O O Si Si O O Si O O Si Si Si Si O Si O O O O O O Si Si O O O Si O O O O O Si O O O O O Si O O Hf O Hf Hf Hf Hf O O O O O O O O O O O Hf O O O O O O O O O O O O O O Hf Hf Hf O O O O O Hf Hf Hf O O O O O Hf Hf Hf Hf Hf Hf O Hf O Hf Hf O O O O O Hf Hf O O Hf O O O O Al Ta Ta O O Ta O O O O O O Ta O O O O O O Ta Ta O O Al O", "tags": "01101001111001001110010101100011110000111111101110000111000000000011100122111121112121122122212112121221121221212121121212212222112211112122211211111111111111111111111111", "positions_angstrom": [[1.5, 6.109, 8.467], [9.921, 2.948, 12.402], [9.888, 0.215, 12.573], [9.453, 1.032, 5.14], [-0.107, 5.486, 11.92], [4.208, 8.184, 6.146], [9.647, 2.476, 5.935], [9.463, 6.739, 11.474], [9.812, 9.268, 13.311], [3.669, 9.529, 10.37], [7.545, 4.086, 9.401], [3.072, 6.487, 8.334], [7.533, 4.379, 7.837], [9.698, 6.918, 9.869], [8.498, 3.562, 5.522], [2.8, 2.696, 7.46], [2.37, 1.595, 9.812], [1.118, 3.675, 10.547], [5.401, 6.673, 12.072], [9.347, 2.106, 7.498], [7.524, 4.675, 6.25], [-0.29, 4.039, 11.224], [7.769, 8.031, 7.579], [3.745, 3.559, 11.153], [6.704, 9.218, 7.609], [0.371, 7.23, 8.796], [7.974, 6.312, 11.878], [3.265, 4.152, 5.375], [8.193, 6.123, 5.866], [9.105, 8.671, 5.339], [2.349, 2.727, 10.975], [2.93, 10.378, 13.861], [8.758, 0.687, 9.678], [7.377, 1.282, 10.412], [9.963, 10.041, 5.652], [0.976, 9.902, 5.132], [5.645, 8.907, 6.424], [2.952, 1.328, 8.324], [6.065, 0.363, 10.609], [2.076, 2.12, 12.461], [6.515, 5.692, 11.543], [2.679, 8.243, 10.43], [9.091, 1.602, 12.79], [4.598, 3.786, 12.537], [9.876, 8.094, 12.224], [2.338, 2.895, 5.903], [7.756, 1.602, 11.935], [3.45, 6.918, 9.864], [6.613, 5.268, 9.982], [3.351, 7.867, 7.499], [0.69, 3.065, 5.771], [9.98, 10.101, 7.274], [4.397, 5.188, 6.014], [4.969, 10.158, 9.658], [5.826, 9.003, 8.942], [2.333, 5.178, 17.167], [5.934, 4.643, 5.81], [2.359, 10.478, 5.748], [3.961, 5.355, 7.582], [3.424, 9.337, 5.326], [2.252, 0.192, 7.38], [2.692, 1.472, 5.153], [4.458, 0.77, 8.588], [8.807, 7.499, 6.472], [10.143, 7.243, 7.336], [4.354, 6.725, 5.399], [1.298, 8.408, 9.52], [9.015, 4.059, 10.126], [6.926, 2.612, 9.623], [9.003, 0.622, 8.056], [7.481, 0.161, 7.626], [2.29, 8.126, 12.005], [2.953, 4.654, 23.104], [4.103, 2.903, 23.529], [6.798, 8.085, 19.364], [4.247, 2.725, 17.164], [9.562, 6.774, 18.359], [1.227, 10.34, 15.968], [9.353, 2.913, 23.533], [0.568, 9.981, 19.958], [8.746, 4.428, 15.523], [0.447, 2.928, 19.791], [1.661, 2.911, 23.48], [8.858, 1.359, 19.121], [4.424, 4.654, 21.715], [5.863, 3.364, 16.014], [3.059, 9.904, 18.947], [4.422, 8.156, 21.713], [9.35, 9.912, 23.528], [4.454, 9.842, 16.967], [6.908, 9.91, 23.478], [6.95, 8.16, 21.521], [4.424, 1.158, 21.71], [4.265, 6.057, 15.751], [1.658, 9.908, 23.476], [7.56, 10.073, 17.783], [7.874, 3.561, 18.35], [1.702, 1.163, 21.52], [6.005, 9.58, 15.736], [1.7, 8.162, 21.516], [9.637, 10.095, 16.331], [4.1, 9.907, 23.525], [4.098, 6.405, 23.528], [2.89, 6.571, 19.15], [4.372, 6.274, 17.766], [0.288, 9.913, 22.002], [1.974, 1.086, 19.406], [6.951, 4.659, 21.523], [9.349, 6.409, 23.529], [8.799, 8.523, 19.285], [6.906, 6.413, 23.479], [1.032, 1.581, 14.892], [5.542, 2.907, 22.003], [6.818, 1.148, 19.279], [0.292, 2.913, 22.005], [5.268, 1.115, 17.841], [-0.182, 4.819, 18.201], [6.953, 1.162, 21.522], [6.016, 9.91, 19.931], [6.91, 2.91, 23.48], [1.588, 4.726, 19.127], [2.951, 8.156, 23.101], [8.201, 8.159, 23.106], [6.594, 4.667, 19.345], [5.538, 6.406, 22.004], [8.204, 4.659, 23.107], [1.657, 6.412, 23.472], [2.956, 1.156, 23.104], [0.501, 6.519, 19.882], [9.632, 10.129, 18.39], [5.539, 9.908, 22.003], [-0.828, 8.162, 21.716], [2.74, 2.784, 18.654], [5.876, 2.8, 19.953], [0.511, 8.288, 17.915], [6.129, 4.228, 12.262], [8.205, 1.162, 23.108], [1.841, 8.263, 19.411], [-0.826, 1.165, 21.717], [1.702, 4.656, 21.518], [0.287, 6.41, 22.0], [0.895, 4.293, 14.75], [3.32, 0.971, 16.172], [-0.828, 4.661, 21.714], [-0.422, 2.554, 16.952], [9.55, 3.051, 18.567], [2.554, 5.137, 15.267], [-0.449, 3.043, 15.231], [4.54, 2.378, 13.359], [2.765, 8.971, 16.08], [7.854, 9.212, 15.997], [4.35, 8.022, 13.998], [5.562, 6.471, 19.861], [4.725, 4.38, 18.325], [0.626, 9.173, 14.29], [8.027, 6.223, 19.443], [1.919, 6.769, 14.526], [2.92, 1.713, 14.134], [3.881, 4.954, 13.499], [5.168, 8.169, 17.936], [8.342, 7.58, 16.731], [0.941, 0.626, 17.786], [8.445, 9.148, 14.171], [6.49, 5.808, 17.424], [2.599, 8.42, 13.851], [6.95, 4.839, 15.891], [6.547, 5.933, 14.49], [3.19, 3.264, 15.451], [5.011, 6.423, 13.789], [8.812, 1.84, 14.366]]}, "run_times": ["melt and quench of 2 cells with the learned potential PET-MAD, 64 runs (170 atoms): 2,696 to 5,265 s each on 4 vCPUs (AMD EPYC, Intel Xeon).", "r²SCAN relaxation, 128 runs (170 atoms): 122 to 1,030 s each on 16 vCPUs (AMD EPYC, Intel Xeon).", "HSE06 single point, 4 runs (170 atoms): 577 to 1,175 s each on 16 vCPUs (Intel Xeon)."]}